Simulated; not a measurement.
{"step": "SiCl2I* → SiClI* + Cl*", "face": "C54-TiSi₂(131)", "about": "Part of a network of reactions for the thermal atomic layer deposition of TiSi2 on itself. The slab was cut from the crystal at rev-vdW-DF2's lattice (a = 4.805, b = 8.267, c = 8.541 Å), and is 7.5 Å thick, with its lowest 50% of atoms held and Si and Ti outermost. In rev-vdW-DF2 its surface energy is 10% above that of the lowest face that was tried, (111), at chemical potentials midway between those of the film's equilibria with its two neighbouring solids. In rev-vdW-DF2's tests of this slab with Cl, CO and an adatom, a finer k-mesh than the energies' moved an energy of adsorption by up to 0.01 eV (0.8%), a wider cell (where the site was the same) by 0.008 eV (0.5%), and more held layers by 0.01 eV (0.7%), where the percentages are of those energies' mean size. By rev-vdW-DF2's static energies this ending would take up more Si even at the film's Si-poor limit, so a lone fragment here binds to a face that would probably be partly covered. The film is taken to be this form of the crystal, though it may grow in another, or be amorphous.", "method": "Plane-wave PAW DFT in our DFT code. rev-vdW-DF2 made the structures and vibrations, from starts that learned potentials proposed, and r²SCAN+rVV10, optB88-vdW and RPBE are single points on those structures. optB88-vdW is close kin to rev-vdW-DF2, so their agreement shows little, and RPBE has no dispersion, so it binds large fragments too weakly. A star marks what is adsorbed. Each fragment is alone in its cell on a clean face, where a film that grows is crowded and rough. Energies are electronic, with no zero-point energy unless they say so. The slab is Ti24Si48, with its lowest 36 atoms held, in a cell of 1.11 nm² by 25 Å, with a dipole correction. Its k-mesh is 2×2 shifted for structures and 3×3 shifted for energies, which are extrapolated from a Gaussian smearing of 0.2 eV. Each energy had a search for lower electronic states. rev-vdW-DF2's also tested for a magnet, and the other methods have spin only where it found one. Wavenumbers are with the slab held still, so by the reduced mass the stretch of a bond to one of its atoms is too low, by up to about half where that atom is much the lighter. Reactants and products are each at their lowest found, and apart, from runs that aren't among those timed here. Atoms count as bonded within 1.22 times the sum of their covalent radii plus 0.1 Å, and hollows of different stacking aren't told apart.", "search": "The learned potential PET-MAD began 18 scans and 40 guesses with the bonds half made, and refined the lowest, which it also tried at 24 other places. Another learned potential climbed from 32 copies of the lowest tops. DFT tried 3 of the lowest paths, and a lower one may exist. Moves between sites and conformers are taken to be faster than the step. One calculator jumped between all these structures, which is the likely cause of any warning on its trajectory's energy.", "known_errors": ["Against 15 barriers of small molecules on Ru, Rh, Ir and NiAl, derived from measurements (three are those of functionals that match molecular beams, one of them RPBE), the mean absolute error was 0.41 eV (46% of the mean size) in rev-vdW-DF2, 0.50 (55%) in r²SCAN+rVV10, 0.35 (39%) in optB88-vdW and 0.16 (18%) in RPBE. On average rev-vdW-DF2 put the 7 from the gas 0.56 eV (77%) too low, the 5 splittings on the surface 0.29 eV (31%) too low and the 3 recombinations 0.28 eV (22%) too high. In rev-vdW-DF2, 29 differences between them of over 0.2 eV (0.87 on average) were 58% off, and 86% had the right sign. So rev-vdW-DF2 missed our pass mark (0.2 eV and 25%, with differences under 50% off and 85% right in sign). RPBE met it. Trends between faces are barely tested. No measured case had a halogen, a precursor or a large ligand, or was on Mo or a silicide.", "A random 162 steps were searched again on PET-MAD alone, about three times as hard and from another seed. In rev-vdW-DF2 its top was over 0.1 eV lower (about 14% of a typical barrier) in 24, and that much higher in 11. Only 10 of the lower ones were converged saddles that lead to the products, and those were at most 0.5 eV lower.", "As a test of the program alone, VASP made r²SCAN+rVV10 single points on the same structures for 1099 steps of smaller fragments without spin. Its barriers differed from our DFT code's by a mean 0.004 eV (0.6% of their mean size), and by at most 0.03."], "outcome": "The top is a saddle that was converged on DFT's forces, with a negative curvature along its mode. DFT relaxations from its two sides gave the structures before and after it. Those could stop at 0.05 eV/Å, so either may be a shelf and no true minimum. The saddle's mode hardly changes the reacting Cl–Si distance, so it's mainly another motion, such as a turn, a slide or an approach to the slab.", "top_above_the_reactants_eV": {"rev-vdW-DF2": 0.51, "r²SCAN+rVV10": 0.46, "optB88-vdW": 0.49, "RPBE": 0.44, "range": "0.07 eV, 15% of their mean size (0.05 eV without RPBE)"}, "reaction_energy_eV": {"rev-vdW-DF2": -1.14, "r²SCAN+rVV10": -1.35, "optB88-vdW": -1.15, "RPBE": -1.16, "range": "0.21 eV, 18% of their mean size (0.21 eV without RPBE)", "signs": "agree"}, "rates": {"about": "By transition-state theory, at kT/h over the highest in free energy of the top and the two sides, with no tunnelling, diffusion or count of equivalent paths. Where two fragments meet, a constant is per site, and is to be multiplied by both coverages. The adsorbate's atoms vibrate harmonically on a rigid slab, with imaginary modes and those under 50 cm⁻¹ raised to that, which understates the entropy of what is loosely bound.", "°C": [200, 300, 400], "forward": {"rev-vdW-DF2_zero_point_change_to_the_top_eV": 0.0, "rev-vdW-DF2_prefactor_over_the_top_at_300_°C_per_s": "2.3e+12", "log10_rate_constant_per_s": {"rev-vdW-DF2": [6.9, 7.9, 8.6], "r²SCAN+rVV10": [7.5, 8.4, 9.0], "optB88-vdW": [7.2, 8.1, 8.7], "RPBE": [7.7, 8.5, 9.1], "range": [0.8, 0.6, 0.5], "range_without_RPBE": [0.6, 0.5, 0.4]}}, "backward": {"rev-vdW-DF2_zero_point_change_to_the_top_eV": -0.01, "rev-vdW-DF2_prefactor_over_the_top_at_300_°C_per_s": "2.8e+12", "log10_rate_constant_per_s": {"rev-vdW-DF2": [-5.1, -2.1, 0.1], "r²SCAN+rVV10": [-6.7, -3.4, -1.0], "optB88-vdW": [-4.9, -1.9, 0.3], "RPBE": [-4.6, -1.6, 0.5], "range": [2.1, 1.8, 1.5], "range_without_RPBE": [1.8, 1.5, 1.3]}}}, "in_rev-vdW-DF2": {"apart": {"SiCl2I*": "Si to 2 Ti; Cl to 1 Ti; I to 1 Ti", "Cl*": "Cl to 1 Ti", "SiClI*": "Cl to 1 Ti; Si to 3 Si and 2 Ti; I to 1 Ti"}, "along_the_path": {"before": {"eV_against_the_top_on_the_structures_mesh": -0.05, "parting_Cl1–Si2_Å": 2.24, "bonded": "Cl to 1 Ti; Si to 1 Si; I to 1 Ti"}, "top": {"eV_against_the_top_on_the_structures_mesh": 0.0, "parting_Cl1–Si2_Å": 2.3, "bonded": "Cl to 1 Ti; Si to 1 Si; I to 1 Ti"}, "after": {"eV_against_the_top_on_the_structures_mesh": -1.34, "parting_Cl1–Si2_Å": 3.39, "bonded": "Cl to 1 Ti; Si to 3 Si and 2 Ti; I to 2 Ti"}}, "at_the_top": {"bonds_to_the_slab_Å": {"Cl1–Ti(s)": [2.48], "Si2–Si(s)": [2.38], "I4–Ti(s)": [2.81]}, "own_bonds_Å": {"Cl1–Si2": 2.3, "Si2–Cl3": 2.1, "Si2–I4": 2.71}, "bader_charge_e": -0.6, "bader_charges_e": {"Cl1": -0.68, "Si2": 1.19, "Cl3": -0.72, "I4": -0.38}, "work_function_eV": {"clean": 4.38, "with_it": 4.72}, "d_band_centre_of_the_bonded_atoms_when_clean_eV": 0.95, "largest_move_of_a_slab_atom_Å": 0.16, "wavenumbers_cm-1": "34i 32 48 66 86 99 109 138 181 260 292 465", "structure_Å": "Cl1 0.00 0.00 2.39; Si2 -2.24 0.12 1.89; Cl3 -2.94 1.19 3.55; I4 -2.69 -2.42 2.72; Ti(s) 0.68 0.12 0.01; Si(s) -1.85 1.24 -0.18; Ti(s) -2.95 -3.11 0.01"}}, "notes": ["Past the top further bonds part, to give SiCl* + Cl* + I*, so the path doesn't end at the equation's products, and any backward rate follows only from detailed balance."], "run_times": ["a search for a fragment's poses with the learned potential PET-MAD (76 atoms): 333 s on 16 vCPUs (Intel Xeon).", "a search for a step's saddles with the learned potential PET-MAD (76 atoms): 604 s on 16 vCPUs (Intel Xeon).", "rev-vdW-DF2 search for a saddle and its ends in our DFT code, with the learned potential PET-MAD choosing the steps, 2 runs (76 atoms): 419 to 530 s each on 16 vCPUs (AMD EPYC).", "rev-vdW-DF2 relaxation of a slab in our DFT code (72 atoms): 31 s on 16 vCPUs (AMD EPYC).", "rev-vdW-DF2 single point on a slab in our DFT code, with a search for lower electronic states, 3 runs (72 to 76 atoms): 14 to 344 s each on 16 vCPUs (AMD EPYC).", "r²SCAN+rVV10 single point on a slab in our DFT code, with a search for lower electronic states, 2 runs (72 to 76 atoms): 104 to 354 s each on 16 vCPUs (AMD EPYC, Intel Xeon).", "optB88-vdW single point on a slab in our DFT code, with a search for lower electronic states, 2 runs (72 to 76 atoms): 31 to 34 s each on 16 vCPUs (AMD EPYC).", "RPBE single point on a slab in our DFT code, with a search for lower electronic states, 2 runs (72 to 76 atoms): 40 to 53 s each on 16 vCPUs (Intel Xeon).", "searches for saddles and their ends with a learned potential, and not DFT (76 atoms): 42 s on one shared H100.", "rev-vdW-DF2 force constants of an adsorbate by finite differences in our DFT code (76 atoms): 231 s on 16 vCPUs (AMD EPYC)."]}